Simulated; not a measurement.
{"material": "A free film of α (corundum, R-3c) Al2O3 with (10-10) faces, 12 layers of cations thick, at its crystal's own lattice, with 2 × (O replaced by 2 Cl) on each face of the cell", "series": ["A free film of α (corundum, R-3c) Al2O3 with (10-10) faces, 12 layers of cations thick, at its crystal's own lattice, with both faces ended alike. What changes is the ending."], "method": "Plane-wave PAW DFT in VASP 6.6.1, with static nuclei and a 600 eV cutoff, on a neutral periodic film of Al48O68Cl8 with 14 Å of vacuum and a dipole correction. It was cut from the crystal's r²SCAN+rVV10 structure (indexed on a cell of 4.750, 4.750 and 12.963 Å at 90.0°, 90.0° and 120.0°), with a face of 4.750 × 12.963 Å at 90.0°. Energies are on a 2×1 k-mesh that is shifted off Γ. There is no vibrational energy, substrate or electrode. The learned potential PET-MAD, with an electrostatic term of ours, relaxed 1188 arrangements of a face on 3 cuts of the crystal, with the inside held, and then 96 whole films. With its steps, r²SCAN+rVV10 relaxed 3 structures, and this is the lowest that keeps the phase. The others ended +0.42 and +0.42 eV from it. No larger cell was searched, and no other phase unless the film fell into it. Every atom was free, with no symmetry. The other functionals' values are single points on that structure and on its crystal's. By our own marks, a film keeps its phase if at most a twentieth of its middle layers' bonds break, as few are new, and as vectors they lie within 0.35 Å of the crystal's on average. A bond that moves by over 1.2 Å counts as broken.", "known_errors": ["We have no measured energy for this sort of ending.", "The crystals' ionisation energies in HSE06, one-shot or self-consistent, against 9 from photoemission on oxides and GaN: 7% off on average (our mark is 10%), and 3 are too large in size; the changes between them are 71% off (mark 50%), and 24 of 27 go the right way. This missed our marks.", "A search with twice the effort, from another seed, found a lower form, by over 0.02 J/m², in 3 of 34 films with an ending or moved ions that keep their phase. The largest gain was 0.09 J/m², or 8% of their mean surface energy.", "The records give the forms so found, but a film with no such start may have missed as much.", "In PBEsol, Quantum ESPRESSO's energies for each area differ from VASP's by 1.1% on average, in 82 of our bare films.", "On average over the 27 of our bare Al2O3 films that had both, one-shot HSE06 differs from self-consistent HSE06 by 0.2% in the energy for each area, +0.06 eV (+0.8%) in the ionisation energy and -0.01 eV (-0.2%) in the gap."], "thickness_at_the_crystal's_density_nm": 1.65, "r²SCAN+rVV10_phase": "Of the 144 bonds that its middle has as cut, it has broken 0, and it has made 0 new. As vectors they lie 0.02 Å from the crystal's. The coordination there is 5.8. So it keeps its phase.", "energies": {"about": "The film's energy over that of its crystal and the gases, for the area of its two faces, so it's their mean. The cell takes up 8 HCl and gives off 4 H2O, as free molecules at 0 K.", "surface_energy_J_per_m2": {"r²SCAN+rVV10": 1.64, "r²SCAN": 1.505, "PBEsol": 1.432, "LDA": 1.553, "spread_as_percent_of_the_main_value": 13}, "the_compound's_usual_phase": "α (corundum, R-3c)", "the_film's_energy_over_that_phase's_crystal_and_the_gases_meV_per_cation": {"r²SCAN+rVV10": 262.6, "r²SCAN": 241.0, "PBEsol": 229.2, "LDA": 248.7}, "coverage": "3.25 × (O replaced by 2 Cl) per nm²", "energy_of_the_change_from_the_bare_film_eV": {"for": "each (O replaced by 2 Cl)", "r²SCAN+rVV10": -1.959, "r²SCAN": -1.72, "PBEsol": -1.66, "LDA": -2.006, "methods_agree_on_the_sign": "yes"}}, "r²SCAN+rVV10_stress": {"about": "The film's stress beyond its crystal's, as the mean of its two faces. It's positive where a face would shrink, and x is along the cell's first axis.", "surface_stress_N_per_m": {"xx": 0.33, "yy": -2.01, "xy": 0.0}}, "levels_eV": {"the_top's_vacuum_over_the_bottom's": {"r²SCAN+rVV10": 0.0, "r²SCAN": 0.0, "PBEsol": 0.0, "LDA": 0.0}}, "r²SCAN+rVV10_structure": {"about": "Coordinations are Hoppe's effective ones, with their weighted bond lengths. An anion's charge is Bader's, with its hydrogens'. A face's anions are those down to 1.2 Å under its outer layer of cations.", "space_group_within_0.05_A": "P2_1", "its_cut_leaves_two_like_faces": true, "the_crystal": {"coordination": 5.8, "bond_A": 1.899, "bader_charge_e": 2.52, "anions": ["6 O on 4 cations at 1.91 Å, -1.68 e"]}, "layers_of_cations_from_the_top": {"coordination": [4.2, 5.4, 5.6, 5.8, 5.8, 5.8, 5.8, 5.8, 5.8, 5.6, 5.4, 4.2], "bond_A": [1.904, 1.884, 1.893, 1.898, 1.9, 1.898, 1.898, 1.9, 1.899, 1.893, 1.884, 1.904], "bader_charge_e": [2.47, 2.51, 2.52, 2.52, 2.52, 2.52, 2.52, 2.52, 2.52, 2.52, 2.51, 2.47]}, "spacings_between_them_A": [1.499, 1.386, 1.362, 1.382, 1.363, 1.378, 1.363, 1.382, 1.362, 1.387, 1.499], "their_changes_from_the_crystal's_percent": [9.3, 1.1, -0.6, 0.8, -0.6, 0.5, -0.6, 0.8, -0.6, 1.1, 9.3], "each_face's_anions_and_any_foreign_ones_inside": {"top": ["1 Cl on 1 cation at 2.13 Å, -0.81 e", "3 Cl on 2 cations at 2.38 Å, -0.82 e", "4 O on 3 cations at 1.83 Å, -1.65 e"], "bottom": ["1 Cl on 1 cation at 2.13 Å, -0.81 e", "3 Cl on 2 cations at 2.38 Å, -0.82 e", "4 O on 3 cations at 1.83 Å, -1.65 e"]}, "cell_A": [[4.75, 0.0, 0.0], [0.0, 12.963, 0.0], [0.0, 0.0, 33.2]], "fractional_positions": {"Cl": "0.2127 0.7250 0.7897; 0.7998 0.9275 0.7883; 0.7476 0.4363 0.7590; 0.3019 0.2377 0.7537; 0.8016 0.9291 0.2463; 0.2469 0.7304 0.2411; 0.2999 0.2388 0.2118; 0.7127 0.4413 0.2103", "Al": "0.4977 0.8260 0.7563; 0.0069 0.3372 0.7241; 0.9943 0.9979 0.7238; 0.0130 0.6588 0.7214; 0.5357 0.1710 0.6872; 0.4971 0.9780 0.6862; 0.4839 0.4904 0.6860; 0.5019 0.6825 0.6857; 0.0075 0.8153 0.6473; 0.0015 0.3119 0.6449; 0.9934 0.5186 0.6435; 0.0016 0.0183 0.6422; 0.5014 0.3520 0.6046; 0.5035 0.8510 0.6032; 0.4992 0.1487 0.6032; 0.4988 0.6488 0.6027; 0.0015 0.6861 0.5621; 0.9993 0.1849 0.5620; 0.9998 0.4815 0.5619; 0.0010 0.9805 0.5613; 0.5001 0.3151 0.5214; 0.5007 0.0186 0.5206; 0.4998 0.5187 0.5206; 0.5000 0.8149 0.5204; 0.0001 0.3516 0.4796; 0.0007 0.1480 0.4794; 0.9998 0.6479 0.4794; 0.0001 0.8515 0.4786; 0.5011 0.1861 0.4388; 0.4994 0.9817 0.4381; 0.4998 0.6851 0.4381; 0.5015 0.4805 0.4380; 0.9989 0.5178 0.3973; 0.9993 0.0179 0.3969; 0.0037 0.3156 0.3968; 0.0016 0.8146 0.3954; 0.5018 0.1483 0.3579; 0.4933 0.6480 0.3565; 0.5017 0.8547 0.3552; 0.5076 0.3513 0.3527; 0.0019 0.4841 0.3143; 0.9840 0.6762 0.3140; 0.9972 0.1885 0.3139; 0.0359 0.9956 0.3129; 0.5131 0.5076 0.2786; 0.4945 0.1686 0.2763; 0.5070 0.8295 0.2760; 0.9977 0.3404 0.2437", "O": "0.3110 0.9211 0.7305; 0.6977 0.7371 0.7290; 0.6828 0.0734 0.7211; 0.3246 0.5822 0.7206; 0.8240 0.2605 0.6901; 0.1733 0.7478 0.6879; 0.2014 0.0748 0.6863; 0.8031 0.5800 0.6858; 0.1735 0.4084 0.6851; 0.8453 0.9197 0.6823; 0.6947 0.4187 0.6463; 0.6598 0.0835 0.6458; 0.3438 0.5799 0.6457; 0.3091 0.9157 0.6439; 0.3466 0.2458 0.6436; 0.6609 0.7488 0.6416; 0.1508 0.4151 0.6077; 0.8497 0.9162 0.6061; 0.8054 0.2507 0.6036; 0.1964 0.7500 0.6033; 0.8454 0.5832 0.5995; 0.1550 0.0836 0.5991; 0.3456 0.2507 0.5663; 0.6540 0.7499 0.5650; 0.3051 0.5830 0.5617; 0.6943 0.0839 0.5617; 0.6524 0.4166 0.5594; 0.3490 0.9164 0.5582; 0.8463 0.5832 0.5240; 0.1540 0.0833 0.5239; 0.1937 0.4163 0.5210; 0.8071 0.9165 0.5200; 0.8466 0.2503 0.5177; 0.1533 0.7499 0.5169; 0.6533 0.4167 0.4831; 0.3466 0.9163 0.4824; 0.3071 0.2501 0.4800; 0.6937 0.7503 0.4790; 0.6541 0.0833 0.4762; 0.3463 0.5834 0.4760; 0.8491 0.2501 0.4418; 0.1524 0.7499 0.4406; 0.1944 0.0827 0.4384; 0.8051 0.5836 0.4383; 0.1541 0.4167 0.4350; 0.8457 0.9159 0.4338; 0.6552 0.0830 0.4010; 0.3455 0.5834 0.4006; 0.6965 0.4166 0.3967; 0.3056 0.9158 0.3964; 0.3498 0.2504 0.3940; 0.6509 0.7514 0.3923; 0.1610 0.4178 0.3584; 0.8468 0.9208 0.3565; 0.8092 0.2509 0.3562; 0.8439 0.5867 0.3543; 0.1599 0.0831 0.3542; 0.1948 0.7478 0.3537; 0.3455 0.2469 0.3178; 0.6737 0.7582 0.3149; 0.3032 0.5865 0.3142; 0.7015 0.0918 0.3138; 0.6734 0.4187 0.3121; 0.3242 0.9062 0.3100; 0.8245 0.5843 0.2794; 0.1829 0.0931 0.2790; 0.1977 0.4293 0.2710; 0.8111 0.2454 0.2695"}}, "run_times": ["a crystal's r²SCAN+rVV10 relaxation in VASP, with steps from PET-MAD (10 atoms): 409 s on 8 vCPUs (AMD EPYC).", "a search of the faces with the learned potential PET-MAD, 10 runs (120 to 124 atoms): 308 to 1,105 s each on 16 vCPUs (AMD EPYC, Intel Xeon).", "a film's r²SCAN+rVV10 relaxation in VASP, with steps from PET-MAD, 9 runs (120 to 124 atoms): 858 to 1,656 s each on 32 vCPUs (AMD EPYC).", "relaxations with the learned potential PET-MAD, 6 runs (120 to 124 atoms): 30 to 69 s each on 8 vCPUs (AMD EPYC, Intel Xeon).", "a film's single points in VASP, in r²SCAN+rVV10, r²SCAN, PBEsol and the LDA, with Bader's charges by critic2, 2 runs (120 to 124 atoms): 1,621 to 1,691 s each on 32 vCPUs (AMD EPYC).", "a crystal's single points in VASP, in r²SCAN+rVV10, r²SCAN, PBEsol and the LDA, with Bader's charges by critic2, 2 runs (10 atoms): 185 to 321 s each on 8 vCPUs (AMD EPYC).", "a molecule's r²SCAN+rVV10 relaxation in VASP, and its single points in the other functionals, 2 runs (2 to 3 atoms): 239 to 457 s each on 16 vCPUs (AMD EPYC).", "a crystal's one-shot HSE06 single point in VASP, after one in r²SCAN+rVV10 (10 atoms): 212 s on 8 vCPUs (AMD EPYC).", "a crystal's one-shot HSE06 single point in VASP, after one in r²SCAN+rVV10 (10 atoms): 375 s on 16 vCPUs (AMD EPYC)."]}